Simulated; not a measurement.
{"formula": "Sc3Ni2Ge4", "space_group": "C2/m", "property": "optical response and colour of a metal", "method": {"name": "r²SCAN", "program": "dft", "known_error": "In our tests on 21 metals, its reflectance near 633 nm missed the measured one by 4 percentage points in the median, but by 19 to 28 in copper, TiN and AuAl₂, and in an earlier test by 38 in VN."}, "notes": ["The spectrum is that of independent particles, without local fields or spin–orbit coupling. The free electrons' damping isn't calculated, but taken as 0.1 eV. The transitions between bands are smeared by 0.1 eV, and their lifetimes, which would smooth peaks and dips, are left out.", "A reflectance is a flat surface's at normal incidence, and the colour is that of its mirror reflection in daylight. They and ε are means over polarisations. The film is free-standing and has that mean ε, and the sunlight is AM1.5G. The sphere is far smaller than the wavelength, and a value for a range is a mean over photon energy.", "The lowest plasmon is taken as the first energy at which ε₁ rises through zero with an ε₂ under 2, or under 5 if that zero is sharp. The strongest peak of energy loss can lie far higher. Over 8 eV ε₁ often grazes zero, so the plasmon can be many eV wide, and another zero could have counted. Its energy hasn't been tested against measurement."], "structure": {"cell": {"a": 10.229, "b": 3.968, "c": 7.672, "beta": 107.5}, "sites": [["Sc", "2a", 0, 0, 0], ["Sc", "4i", 0.3738, 0, 0.3088], ["Ni", "4i", 0.3038, 0, 0.6243], ["Ge", "4i", 0.081, 0, 0.3935], ["Ge", "4i", 0.2953, 0, 0.9261]], "relaxed_in": "r²SCAN", "starting_structure": "a calculated one from the Alexandria database"}, "values": {"unscreened_plasma_energy_of_free_electrons_eV": 2.87, "least_unscreened_plasma_energy_over_polarisations_eV": 1.95, "polarisation_of_plasmon_and_onset": "in the direction in which the crystal conducts best", "lowest_plasmon_eV": 16.64, "interband_onset_eV": null, "reflectance_percent": {"450 nm": 47, "550 nm": 48, "633 nm": 49, "650 nm": 49}, "permittivity_at_633_nm": {"ε1": 3.4, "ε2": 19}, "interband_ε2": {"0.5 eV": 46, "0.75 eV": 32, "1 eV": 25, "1.25 eV": 24, "1.5 eV": 22, "2 eV": 18, "3 eV": 15, "5 eV": 11}, "colour_CIELAB": {"L*": 75, "a*": 0, "b*": 1, "C*": 1}, "sunlight_absorbed_by_an_opaque_piece_percent": 48, "daylight_through_a_10_nm_film_percent": 26, "width_of_hyperbolic_range_eV": 0.0, "absorption_of_a_small_sphere_in_water_um2_per_um3": {"400 to 700 nm": 13, "700 to 1350 nm": 5.6}, "mean_interband_ε2_from_800_to_2500_nm": 28}, "ground_state": {"method": "r²SCAN", "program": "dft", "energy_above_hull_meV_per_atom": 0, "magnetic_order": "none"}, "notes_on_the_results": {"notes": ["The free electrons' plasma energy is 2.87 eV (3.3 along b, 3.1 at 6° from a and 1.9 nearly perpendicular to the ab plane). The plasmon is given for light polarised in the direction in which the crystal conducts best. That polarisation's ε₁ first rises through zero at 1.40 eV, but with an ε₂ of 19 that is too damped to count as a plasmon. The lowest zero that is sharp, or has little loss, is the plasmon at 16.64 eV.", "For light polarised in the direction in which the crystal conducts best, the ε₂ of the transitions between bands is already over 1 at 0.3 eV, the lowest energy that is looked at, so no onset is given. A clear window, in which it stays under 1 just above the plasmon, is looked for only where the plasmon lies under 5 eV.", "At 633 nm, by axis, ε is −0.53 + 25i at 18° from a, 3.7 + 18i at 35° from c and 7.1 + 14i along b. Depending on the polarisation, the reflectance runs from 42 to 58%, a contrast of 16 points.", "The absorption of a small sphere of it in water has no strong, clear peak between 0.5 and 5 eV, but rises to 45 μm² per μm³ by 5 eV. The sphere's plasmon needs ε₁ near −3.5 and a small ε₂.", "From 0.3 eV, the lowest energy that is looked at, to 1.39 eV, ε₁ is negative for one polarisation and positive for another, and that is the widest of several such stretches. But to count as hyperbolic it has to be larger in size than ε₂ in both, and no such range is 0.05 eV wide. Within that stretch it comes nearest at 0.65 eV, where ε is −15 + 40i along b and 10 + 28i along c."]}, "run_times": {"this_property": ["r²SCAN single point with independent-particle optics (9 atoms, 480 k-points, 240-point k-mesh for the optics, 134 bands, k·p interpolation between the k-points): 38 s on 16 vCPUs (AMD EPYC)."]}}